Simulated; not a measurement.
{"formula": "Mg4RhZn3", "space_group": "P4/mmm", "property": "electric field gradients and quadrupole couplings", "method": {"name": "r²SCAN", "program": "dft", "known_error": "In our tests on 74 crystals, 83 quadrupole couplings of various elements lay typically 10% from the measured ones, and within 25% four times in five, though small ones can be far off."}, "caution": "Some of these results are doubtful; see the notes after them.", "structure": {"cell": {"a": 4.474, "c": 6.544}, "sites": [["Mg", "4i", 0, 0.5, 0.2397], ["Rh", "1a", 0, 0, 0], ["Zn", "1b", 0, 0, 0.5], ["Zn", "1c", 0.5, 0.5, 0], ["Zn", "1d", 0.5, 0.5, 0.5]], "relaxed_in": "r²SCAN", "starting_structure": "a calculated one from the Alexandria database"}, "values": {"sites": null}, "ground_state": {"method": "r²SCAN", "program": "dft", "energy_above_hull_meV_per_atom": 81, "magnetic_order": "none"}, "notes_on_the_results": {"notes": ["The gradients are for atoms at rest. Vzz is the tensor's principal value of largest size, in 10²¹ V/m², and η its asymmetry. C_Q is the size of eQVzz/h, for ⁶⁷Zn, which has spin 5/2 and Q = +122 mb (Stone, IAEA, INDC(NDS)-0833, 2021). A site's number counts its element's sites in the structure's order. None is given as a value, since a gradient at Zn didn't settle.", "At Zn1, Vzz = −1.35 along c and η = 0, so ⁶⁷Zn has C_Q = 3.97 MHz and its highest NQR line at 1.19 MHz. A coarser mesh of k-points changes it by 8%.", "At Zn2, Vzz = +1.43 along c and η = 0, so ⁶⁷Zn has C_Q = 4.22 MHz and its highest NQR line at 1.27 MHz.", "The gradient at Zn3 didn't settle, since its Vzz of about −0.14 changes by 0.10 on a coarser mesh of k-points.", "Vzz at other sites: Mg −0.61, Rh −1.88.", "At another element's site that isn't called unsure, a coarser mesh of k-points may change the gradient by up to a quarter, or by 0.04 × 10²¹ V/m² where it is small."]}, "run_times": {"this_property": ["r²SCAN single point with electric field gradients (8 atoms, 2,916 k-points): 8 s on 16 vCPUs (AMD EPYC).", "r²SCAN single point with electric field gradients (8 atoms, 1,372 k-points): 24 s on 4 vCPUs (AMD EPYC).", "Together these used 3.7 vCPU-minutes."]}}